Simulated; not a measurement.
{"formula": "Sc(NH3)2Br3", "space_group": "P-1", "property": "effective masses", "method": {"name": "r²SCAN+rVV10 without spin–orbit coupling or phonons, as the bare bands' conductivity masses, averaged over each edge's carriers at 300 K", "program": "The DFT code and BoltzTraP2 26.3.1"}, "notes": ["A carrier's mass is the harmonic mean over directions.", "The distance to the next band is the least at one k-point, among the states within 0.1 eV of the edge.", "Values are capped at 50 mₑ. A heavier mass is only rough, and the interpolation's noise can make it far too light.", "Coordinates of k are in the reciprocal axes of the conventional cell.", "The remaining notes are on the crystal's structure and ground state.", "In a crystal of molecules, the gap in r²SCAN+rVV10 was typically 35 to 45% narrower than by G₀W₀ in our tests."], "values": {"electron_mass_mₑ": 4.5, "electron_masses_by_direction_mₑ": {"at 3° from a": 2.0, "at 16° from the normal to the ac plane": 6.1, "normal to the ab plane": "over 50"}, "electron_density_of_states_mass_mₑ": 5.1, "effective_density_of_conduction_states_at_300_K_per_cm3": 2.9e+20, "conduction_bottom_at": "zone-boundary point k = (0, 0.5, 0)", "distance_to_the_next_conduction_band_eV": 0.0, "hole_mass_mₑ": 5.3, "hole_masses_by_direction_mₑ": {"at 4° from [1−11]": 2.4, "at 18° from [1−1−1]": 7.4, "at 24° from [110]": "over 50"}, "hole_density_of_states_mass_mₑ": 8.8, "effective_density_of_valence_states_at_300_K_per_cm3": 6.5e+20, "valence_top_at": "near k = (0.12, −0.6, 0.26)", "distance_to_the_next_valence_band_eV": 0.01}, "structure": {"cell": {"a": 7.177, "b": 9.963, "c": 11.176, "alpha": 105.51, "beta": 90.87, "gamma": 109.56}, "sites": [["Sc", "2i", 0.1678, 0.2914, 0.195], ["Sc", "2i", 0.3164, 0.7251, 0.3045], ["N", "2i", 0.1856, 0.3089, 0.4031], ["N", "2i", 0.1912, 0.318, -0.001], ["N", "2i", 0.3714, 0.1578, 0.1665], ["N", "2i", 0.3786, 0.0999, 0.6474], ["H", "2i", 0.2077, 0.4152, 0.4558], ["H", "2i", 0.0646, 0.253, 0.94], ["H", "2i", 0.2139, 0.4252, 1], ["H", "2i", 0.0586, 0.2428, 0.4273], ["H", "2i", 0.2966, 0.0462, 0.1475], ["H", "2i", 0.2707, 0.139, 0.6833], ["H", "2i", 0.3009, 0.2832, 0.4333], ["H", "2i", 0.3065, 0.2928, 0.9583], ["H", "2i", 0.3339, 0.0545, 0.5537], ["H", "2i", 0.366, 0.0125, 0.6817], ["H", "2i", 0.4554, 0.1715, 0.0947], ["H", "2i", 0.4706, 0.1876, 0.2438], ["Br", "2i", 0.0176, 0.5134, 0.7582], ["Br", "2i", 0.1271, 0.9102, 0.3454], ["Br", "2i", 0.1503, 0.9327, 0.8658], ["Br", "2i", 0.3287, 0.7197, 0.5387], ["Br", "2i", 0.34, 0.731, 0.0733], ["Br", "2i", 0.4889, 0.4726, 0.741]], "relaxed_in": "r²SCAN+rVV10", "starting_structure": "a measured one from the Crystallography Open Database"}, "ground_state": {"method": "r²SCAN+rVV10", "program": "dft", "energy_above_hull_meV_per_atom": 0, "magnetic_order": "none"}, "notes_on_the_results": {"notes": ["Electrons, whose edge lies at the zone-boundary point k = (0, 0.5, 0): 2.02 mₑ at 3° from a, 6.14 at 16° from the normal to the ac plane and 150 normal to the ab plane, with a harmonic mean of 4.51. Their density-of-states mass, with all bands and valleys, is 5.09 mₑ. At the edge's own wavevector, the next band lies 0.05 eV higher. Among the states within 0.1 eV of the edge, that vertical distance falls to zero.", "Holes, whose edge lies at a point near k = (0.12, −0.6, 0.26): 2.39 mₑ at 4° from [1−11], 7.37 at 18° from [1−1−1] and 65 at 24° from [110], with a harmonic mean of 5.26. Their density-of-states mass, with all bands and valleys, is 8.76 mₑ. At the edge's own wavevector, the next band lies 0.22 eV lower. Among the states within 0.1 eV of the edge, that vertical distance falls to about 0.01 eV."], "on_the_method": {"known_error": "We have no test on crystals of molecules or on bands as narrow as its electrons' and holes', whose masses depend strongly on the functional, and whose real carriers often hop as small polarons."}}, "run_times": {"this_property": ["r²SCAN+rVV10 single point with band energies, 6 runs (48 atoms, 18 k-points): from 10 s (bands at 1 k-point) to 93 s (bands at 320 k-points) on 16 vCPUs (Intel Xeon), summing to 5.7 min.", "BoltzTraP2, band interpolation and Boltzmann transport (48 atoms, 20 bands, 569 irreducible k-points): 10 s on 4 vCPUs (AMD EPYC).", "Together these used 91 vCPU-minutes."]}}